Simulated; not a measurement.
{"material": "amorphous SiO₂/largely crystalline HfO₂ with an oxide layer of Ta, at 3.6×10¹⁴ cations/cm²", "family": "thinner and thicker dipole layers between amorphous silica and largely crystalline hafnia", "design": {"dopant": "Ta", "codopant": null, "share": 50, "cations": 4}, "added_cations_1e14_per_cm2": {"Ta": 3.63}, "method": "Learned potentials made this structure. NEP89 quenched the two films, and PET-MAD relaxed them, and then, with every mass set to 25 u, melted the middle of the stack at 5000 K, held it at 3200 K for 4.5 ps, cooled it to 1400 K in 9 ps and then to 100 K, and relaxed it. r²SCAN at 500 eV (PAW, Γ point, dipole correction) then relaxed it for up to 12 steps, towards 0.12 eV/Å. Atoms tagged 0 stayed where the potentials put them, and those tagged 2 moved as one body. The undoped stacks' and crystalline oxides' values were calculated beforehand in the DFT code, with the same PAW files. A threshold shift is the vacuum step of a blank, which is the same stack with a layer of HfO₂, less this stack's. The blank's layer has as many cations as this one. What HSE06 adds to the blank is taken from a blank with eight. No cell was tested for whether bonds still join the silica to the hafnia.", "check_against_measurements": "At this dose the method failed its check. With La, Al and Y, mean shifts from the blank were 0.165 V off, where predicting no shift gives 0.166, though the three came out in the measured order. From the stack with no layer, which wasn't the check's zero, they were 0.05 V off. The measured values were interpolated or scaled from other doses, and the other elements and quantities are unchecked at this one. Measured with Ta alone, in other stacks: about +0.1 V from a cap of unknown dose (Sato et al., VLSI Symposium 2008).", "limits": "There is no silicon channel, gate metal or fixed charge, and the layer was put at the interface by hand. The potentials have no explicit long-range electrostatics. PET-MAD's energies favour large dipoles more than r²SCAN's do, so it probably exaggerates differences between layers. The slab's free faces can set its gap. The melt's height is fixed by an assumed volume for each oxide, which the added thickness mostly repeats.", "note": "This is one small glass. Its step scatters from glass to glass by 0.6 to 1.2 V, depending on the layer, so only the mean of many is a prediction. A state's shares are as the DFT code divides it among the atoms, and another division would give other shares.", "zero_of_the_shifts": "The blank only adds HfO₂ to HfO₂, which should shift nothing, yet its vacuum step lies 0.21 ± 0.05 V from that of the stack with no layer, for an unknown cause. So the zero of these shifts is unsure by about that much, and those from the blank were mostly more negative than the measured ones.", "threshold_shift_of_all_cells_V": {"mean": -0.264, "standard_error": 0.068, "cells": 128, "mean_from_the_stack_with_no_layer": -0.051}, "r2SCAN": {"vacuum_step_hafnia_less_silica_eV": -1.232, "slab_gap_eV": 3.744, "highest_filled_state_shares": {"O": 0.94, "Si": 0.0, "Hf": 0.06, "Ta": 0.0}, "lowest_empty_state_shares": {"O": 0.33, "Si": 0.01, "Hf": 0.03, "Ta": 0.63}, "threshold_shift_V": -0.179, "largest_force_left_eV_per_angstrom": 0.084, "dopants": {"Ta": {"effective_coordination_number": 4.59, "oxygen_bond_angstrom": 1.901, "share_of_its_oxygens_on_Si": 0.53, "share_of_its_oxygens_on_Hf": 0.35}}, "Si_O_Si_bridges": 42, "oxygens_on_one_Si": 12, "O_O_bonds": 0}, "structure_from_the_learned_potentials": {"cell_angstrom": [10.5, 10.5, 29.0], "elements": "O Si O Si O O Si Si O Si O Si O O O O Si O O O O Si Si O O O Si O O O O O Si O O O O Si O O O O Si O O Si Si Si O O O Si O O Si O O O O O O Si Si O O O O O Si Si Si Si O Hf O O Hf O O O Hf Hf O O O Hf O Hf O Hf O O Hf O O O O Hf O O O O O Hf Hf O O Hf Hf O O Hf Hf O Hf O O Hf O O O O O O O O Hf O Hf O Hf O O O O O O Hf O O O Hf Hf Hf Ta O O Ta O O O Ta O O O O Ta O", "tags": "00111000011111000101011110011001010101110110101111110011011000000000001111222222211212111121222212111111212122222222212111122221112212121111211111111111111111", "positions_angstrom": [[10.264, 2.8, 5.773], [2.263, 7.018, 7.318], [4.7, 5.0, 13.035], [8.038, 0.814, 13.972], [4.263, 8.251, 10.712], [3.798, 2.827, 8.563], [10.419, 5.594, 7.813], [8.931, 3.667, 6.282], [3.517, 6.931, 6.315], [5.375, 8.645, 11.832], [5.887, 2.039, 10.087], [4.264, 2.437, 10.05], [7.915, 7.856, 19.334], [3.036, 7.167, 14.636], [2.628, 7.058, 8.898], [5.298, 7.05, 8.139], [6.586, 6.3, 8.731], [9.176, 2.295, 10.206], [7.691, 7.498, 8.796], [8.793, 6.482, 10.922], [1.378, 5.684, 7.135], [9.859, 1.624, 11.519], [4.452, 7.961, 14.702], [7.323, 5.192, 12.706], [0.208, 0.277, 11.237], [4.754, 1.205, 6.621], [3.985, 2.627, 6.958], [6.031, 10.021, 11.259], [0.541, 2.621, 11.978], [5.816, 10.239, 8.592], [1.142, 0.468, 6.404], [4.711, 8.723, 13.288], [9.658, 3.0, 8.844], [0.26, 5.444, 15.764], [2.437, 2.69, 6.41], [2.111, 4.462, 12.979], [10.167, 6.987, 8.59], [9.492, 5.318, 14.739], [3.73, 3.53, 11.093], [4.414, 8.993, 15.913], [7.506, 3.908, 5.496], [1.606, 8.449, 10.892], [5.476, 0.429, 10.048], [3.308, 9.922, 7.714], [7.99, 5.012, 15.266], [5.055, 7.336, 6.551], [0.534, 9.522, 10.276], [9.062, 7.466, 9.65], [6.394, 5.677, 10.22], [5.9, 3.345, 14.89], [9.54, 8.885, 10.18], [3.416, 4.792, 12.074], [1.452, 8.335, 6.81], [1.031, 9.946, 8.81], [2.856, 7.486, 10.437], [3.869, 0.839, 10.285], [5.306, 8.948, 6.328], [2.972, 6.106, 11.262], [6.61, 7.602, 11.962], [5.923, 6.235, 5.686], [10.247, 4.506, 8.996], [1.723, 9.815, 7.388], [6.281, 4.722, 6.257], [6.855, 5.044, 7.746], [4.933, 3.802, 6.329], [8.547, 2.899, 7.665], [9.44, 5.187, 6.592], [0.447, 2.175, 8.258], [0.943, 2.064, 6.689], [4.836, 10.209, 7.286], [0.872, 3.488, 13.265], [7.286, 6.223, 11.47], [2.035, 5.26, 17.844], [0.735, 9.324, 18.046], [0.601, 6.361, 23.441], [0.596, 8.803, 23.502], [9.351, 2.415, 23.08], [2.347, 6.41, 21.482], [4.097, 6.36, 23.439], [2.348, 1.163, 21.498], [2.347, 7.656, 23.071], [2.052, 6.286, 16.084], [3.167, 4.538, 15.646], [9.347, 9.135, 21.689], [3.971, 7.822, 19.478], [5.85, 2.415, 23.08], [0.361, 8.57, 16.07], [5.79, 1.493, 19.296], [8.916, 9.917, 14.017], [2.451, 6.517, 19.377], [5.845, 6.414, 21.481], [9.346, 2.748, 17.858], [0.6, 4.998, 21.964], [2.348, 3.881, 21.683], [7.599, 8.803, 23.504], [0.598, 3.56, 23.498], [7.543, 0.059, 19.751], [9.348, 7.659, 23.072], [6.13, 5.322, 17.823], [0.511, 7.731, 19.209], [7.595, 5.3, 19.894], [5.905, 0.204, 17.517], [4.079, 2.488, 19.215], [9.363, 6.558, 19.483], [4.098, 10.25, 21.98], [0.603, 10.48, 19.797], [9.351, 6.411, 21.485], [0.458, 3.958, 18.274], [7.599, 10.251, 21.982], [5.85, 3.886, 21.685], [7.6, 1.118, 23.457], [2.349, 2.413, 23.08], [0.598, 10.25, 21.981], [9.352, 3.881, 21.681], [7.602, 4.997, 21.962], [0.602, 1.116, 23.457], [4.096, 8.801, 23.5], [9.333, 1.342, 19.35], [4.1, 1.115, 23.456], [1.399, 2.512, 14.49], [4.086, 5.355, 19.855], [2.444, 7.781, 17.496], [2.389, 10.456, 17.858], [5.849, 9.139, 21.693], [7.602, 3.56, 23.495], [5.849, 1.167, 21.498], [5.848, 7.657, 23.071], [5.855, 8.123, 18.013], [7.465, 9.328, 18.082], [9.328, 5.273, 17.964], [4.098, 4.997, 21.963], [2.347, 9.136, 21.689], [8.103, 1.606, 15.41], [9.349, 1.162, 21.499], [0.586, 5.225, 19.9], [7.596, 6.363, 23.435], [8.012, 8.371, 16.306], [2.452, 1.397, 19.362], [0.661, 2.504, 19.648], [4.2, 10.496, 19.734], [4.098, 3.558, 23.496], [7.623, 4.061, 18.199], [4.115, 9.166, 17.913], [5.755, 6.524, 19.316], [6.218, 5.086, 14.25], [9.396, 10.265, 17.888], [6.368, 2.609, 17.408], [6.124, 1.649, 15.775], [1.855, 2.573, 17.405], [7.539, 2.589, 19.65], [4.139, 1.568, 15.679], [2.733, 2.78, 15.79], [8.689, 1.508, 12.652], [5.623, 6.76, 14.882], [6.423, 0.578, 14.087], [10.002, 4.241, 13.653], [9.315, 8.442, 15.076], [9.402, 6.85, 14.09]]}, "structure_after_r2SCAN": {"cell_angstrom": [10.5, 10.5, 29.0], "elements": "O Si O Si O O Si Si O Si O Si O O O O Si O O O O Si Si O O O Si O O O O O Si O O O O Si O O O O Si O O Si Si Si O O O Si O O Si O O O O O O Si Si O O O O O Si Si Si Si O Hf O O Hf O O O Hf Hf O O O Hf O Hf O Hf O O Hf O O O O Hf O O O O O Hf Hf O O Hf Hf O O Hf Hf O Hf O O Hf O O O O O O O O Hf O Hf O Hf O O O O O O Hf O O O Hf Hf Hf Ta O O Ta O O O Ta O O O O Ta O", "tags": "00111000011111000101011110011001010101110110101111110011011000000000001111222222211212111121222212111111212122222222212111122221112212121111211111111111111111", "positions_angstrom": [[10.264, 2.8, 5.773], [2.263, 7.018, 7.318], [4.792, 5.089, 13.033], [8.249, 0.948, 14.09], [4.279, 8.314, 10.704], [3.798, 2.827, 8.563], [10.419, 5.594, 7.813], [8.931, 3.667, 6.282], [3.517, 6.931, 6.315], [5.417, 8.69, 11.81], [5.948, 2.062, 10.021], [4.332, 2.474, 10.036], [8.247, 7.964, 19.277], [3.145, 7.317, 14.666], [2.628, 7.058, 8.898], [5.298, 7.05, 8.139], [6.586, 6.3, 8.731], [9.218, 2.308, 10.224], [7.691, 7.498, 8.796], [8.811, 6.488, 10.901], [1.378, 5.684, 7.135], [9.926, 1.656, 11.534], [4.588, 8.058, 14.711], [7.391, 5.211, 12.683], [0.24, 0.288, 11.24], [4.754, 1.205, 6.621], [3.985, 2.627, 6.958], [6.092, 10.059, 11.241], [0.621, 2.631, 12.002], [5.816, 10.239, 8.592], [1.142, 0.468, 6.404], [4.803, 8.816, 13.284], [9.658, 3.0, 8.844], [0.356, 5.622, 15.653], [2.437, 2.69, 6.41], [2.238, 4.451, 12.949], [10.167, 6.987, 8.59], [9.599, 5.482, 14.629], [3.868, 3.6, 11.068], [4.627, 9.074, 15.939], [7.506, 3.908, 5.496], [1.624, 8.461, 10.89], [5.518, 0.459, 10.038], [3.308, 9.922, 7.714], [8.123, 5.154, 15.203], [5.055, 7.336, 6.551], [0.545, 9.53, 10.279], [9.067, 7.48, 9.642], [6.4, 5.676, 10.215], [6.024, 3.452, 14.932], [9.551, 8.896, 10.178], [3.529, 4.844, 12.063], [1.452, 8.335, 6.81], [1.031, 9.946, 8.81], [2.887, 7.518, 10.429], [3.927, 0.888, 10.315], [5.306, 8.948, 6.328], [3.039, 6.152, 11.267], [6.63, 7.621, 11.918], [5.923, 6.235, 5.686], [10.247, 4.506, 8.996], [1.723, 9.815, 7.388], [6.281, 4.722, 6.257], [6.855, 5.044, 7.746], [4.933, 3.802, 6.329], [8.547, 2.899, 7.665], [9.44, 5.187, 6.592], [0.447, 2.175, 8.258], [0.943, 2.064, 6.689], [4.836, 10.209, 7.286], [0.951, 3.554, 13.257], [7.306, 6.234, 11.45], [2.141, 5.42, 17.814], [0.978, 9.388, 18.091], [0.838, 6.431, 23.458], [0.832, 8.872, 23.52], [9.587, 2.484, 23.097], [2.583, 6.48, 21.5], [4.333, 6.429, 23.457], [2.584, 1.232, 21.516], [2.583, 7.726, 23.089], [2.098, 6.503, 16.094], [3.231, 4.692, 15.63], [9.584, 9.205, 21.707], [4.197, 7.891, 19.506], [6.086, 2.484, 23.097], [0.595, 8.454, 16.141], [6.026, 1.576, 19.321], [9.263, 10.152, 14.237], [2.674, 6.595, 19.389], [6.081, 6.484, 21.499], [9.576, 2.801, 17.893], [0.836, 5.067, 21.982], [2.584, 3.95, 21.7], [7.835, 8.872, 23.522], [0.835, 3.629, 23.516], [7.771, 0.133, 19.749], [9.584, 7.728, 23.09], [6.374, 5.417, 17.822], [0.758, 7.798, 19.262], [7.827, 5.385, 19.903], [6.114, 0.304, 17.506], [4.312, 2.567, 19.281], [9.612, 6.614, 19.497], [4.334, 10.319, 21.998], [0.835, 10.536, 19.823], [9.587, 6.48, 21.503], [0.682, 4.015, 18.306], [7.836, 10.32, 22.0], [6.086, 3.955, 21.702], [7.836, 1.187, 23.475], [2.585, 2.482, 23.098], [0.834, 10.319, 21.998], [9.588, 3.95, 21.698], [7.838, 5.066, 21.979], [0.838, 1.185, 23.474], [4.333, 8.871, 23.518], [9.566, 1.4, 19.366], [4.336, 1.185, 23.473], [1.417, 2.635, 14.547], [4.307, 5.421, 19.849], [2.67, 7.915, 17.553], [2.606, 10.553, 17.879], [6.086, 9.209, 21.71], [7.838, 3.629, 23.512], [6.085, 1.236, 21.516], [6.084, 7.727, 23.089], [6.093, 8.227, 18.086], [7.701, 9.411, 18.07], [9.566, 5.336, 17.97], [4.334, 5.066, 21.981], [2.584, 9.205, 21.707], [8.253, 1.881, 15.432], [9.585, 1.231, 21.517], [0.824, 5.277, 19.924], [7.833, 6.432, 23.453], [8.218, 8.452, 16.294], [2.693, 1.474, 19.388], [0.896, 2.558, 19.673], [4.438, 10.573, 19.747], [4.334, 3.628, 23.514], [7.853, 4.137, 18.216], [4.338, 9.247, 17.94], [5.97, 6.581, 19.329], [6.323, 5.171, 14.256], [9.65, 10.339, 17.878], [6.553, 2.708, 17.459], [6.262, 1.74, 15.833], [2.098, 2.705, 17.418], [7.773, 2.671, 19.679], [4.287, 1.731, 15.672], [2.854, 2.932, 15.749], [8.77, 1.562, 12.679], [5.737, 6.855, 14.872], [6.662, 0.565, 14.25], [10.11, 4.403, 13.544], [9.55, 8.535, 15.105], [9.476, 7.023, 13.995]]}, "run_times": ["melt and quench of 2 cells with the learned potential PET-MAD, 64 runs (158 atoms): 1,997 to 5,531 s each on 4 vCPUs (AMD EPYC, Intel Xeon).", "r²SCAN relaxation, 128 runs (158 atoms): 118 to 1,079 s each on 16 vCPUs (AMD EPYC, Intel Xeon).", "HSE06 single point, 4 runs (158 atoms): 459 to 984 s each on 16 vCPUs (AMD EPYC, Intel Xeon)."]}